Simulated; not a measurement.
{"formula": "SrV3O7", "space_group": "Pmmn", "property": "orbital make-up of the electronic states", "method": {"name": "r²SCAN+U (U = 1 eV on V), with Löwdin's projections of the states", "program": "our DFT code", "known_error": "In our tests on eleven compounds of Cr to Ni, VASP's U, which acts on other orbitals than our DFT code's, gave the d states 1 to 9 points more of the valence edge, in one made the lowest empty state another band's, and moved the d states' centre up by up to 0.4 eV and the anion's p down by up to 0.6 in the five where those were compared, while another choice of orbitals often changes a share by 10 to 60% of itself."}, "notes": ["Our DFT code projects the states on free atoms' orbitals, made orthogonal by Löwdin's method, and our own script averages over energy, so counts and shares are approximate.", "A shell's centre is the mean energy of the middle 80% of its filled states, over all its element's atoms, and its marks are the means around their 10% and 90% points. Its count includes its share of the bonds, so a formally empty shell has one too.", "What a shell has below the lowest energy that is counted, as in the 2s bands of N, O and F, is left out, so its count can be short.", "Energies are from the valence-band top, and states are counted down to −12 eV. A shell may have gaps between its marks, so its centre is a mean and needn't be a level. Weight in a distant band can pull a mark far out, and the centre too.", "The U lowers the filled states of the shell that it acts on and raises the empty ones, so these figures depend on its size.", "The shares of the highest filled and the lowest empty state are means over any states that are degenerate with them. Those within 0.3 eV can differ, since a flatter band nearby can outweigh that state.", "The rest of the states lies in shells that aren't named, such as most elements' outer s, or in no orbital, as between the atoms. Most metals' empty p shells aren't projected on, so their neighbours' counts and shares take in part of that weight.", "The empty d shell of Sr is projected on for the shares, and not for the counts.", "The d shell of Sr is wide enough to take in part of the neighbours' states, so its weight in the filled states can be too high.", "The remaining notes are on the crystal's structure and ground state.", "r²SCAN+U can choose the wrong magnetic order, or give one to a crystal that really has none.", "A U can give moments to a compound with one d electron that really has none, as it does the metal SrVO₃, and VO₂, whose ions really pair."], "caution": "The crystal's structure or ground state is in some doubt; see the notes after the results.", "values": {"filled_shells": {"V 3d": {"electrons_per_atom": 3.0, "centre_eV": -3.56, "lower_mark_eV": -5.7, "upper_mark_eV": -0.2}, "O 2p": {"electrons_per_atom": 4.9, "centre_eV": -4.03, "lower_mark_eV": -5.7, "upper_mark_eV": -2.7}}, "shares_within_0.3_eV_of_the_valence_band_top_percent": {"V 3d": 80, "O 2p": 18, "the rest": 1}, "shares_within_0.3_eV_of_the_conduction_band_bottom_percent": {"V 3d": 74, "O 2p": 20, "Sr 4d": 2, "the rest": 4}, "shares_of_the_highest_filled_state_percent": {"V 3d": 77, "O 2p": 21, "Sr 4d": 1, "the rest": 1}, "shares_of_the_lowest_empty_state_percent": {"V 3d": 74, "O 2p": 20, "Sr 4d": 4, "the rest": 2}}, "structure": {"origin_choice": 2, "cell": {"a": 5.271, "b": 10.495, "c": 5.4}, "sites": [["Sr", "2a", 0.25, 0.25, 0.1446], ["V", "2b", 0.25, 0.75, 0.4094], ["V", "4e", 0.25, 0.0167, 0.622], ["O", "2b", 0.25, 0.75, 0.1084], ["O", "4e", 0.25, 0.049, 0.9143], ["O", "8g", 0.0132, 0.6205, 0.5385]], "relaxed_in": "r²SCAN+U (U = 1 eV on V)", "starting_structure": "a measured one from the Crystallography Open Database"}, "ground_state": {"method": "r²SCAN+U", "program": "our DFT code", "energy_above_hull_meV_per_atom": 10, "magnetic_order": "antiferromagnetic"}, "notes_on_the_results": {"notes": ["The remaining notes are on the crystal's structure and ground state.", "The electrons with a U may settle in several states, and this is the lowest that a search found in this cell."]}, "run_times": {"this_property": ["Our DFT code, r²SCAN+U single point with density of states, 2 runs (22 atoms, 75 k-points, 726-point k-mesh for the density of states, spin-polarised): 2.3 to 3.1 min each on 16 vCPUs.", "Of these, the runs added for the analysis of the shells used 50 vCPU-minutes.", "Of these, the runs added for the analysis of the band edges used 37 vCPU-minutes."]}}